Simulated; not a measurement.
{"material": "amorphous Sb₃₈S₂₄Te₂₄Se₁₄", "nominal_atomic_percent": {"S": 24.0, "Sb": 38.0, "Se": 14.0, "Te": 24.0}, "how_its_cells_were_made": "A learned potential (a NEP) cooled 6 melts of about 100 atoms (starting temperature 1200 K) at 0.7 K/ps, under 0.3 GPa, and another, PET-MAD, annealed them. VASP, in r²SCAN+rVV10 without spin, then relaxed each glass's atoms and volume at 0 K. The melts were cooled under a load, which was chosen to bring six trial glasses near their measured densities. So fast a quench leaves more disorder than a real glass has, and the composition may really crystallise or unmix.", "cell": "Number 4 of 6. One cell's values scatter about the glass's.", "atoms_in_the_cell": {"S": 24, "Sb": 38, "Se": 14, "Te": 24}, "structure": {"method": "A learned potential's quench, last relaxed in r²SCAN+rVV10 by our DFT code.", "cubic_cell_side_angstrom": 14.649, "positions_angstrom": {"S": [[1.48, 7.11, 0.03], [9.33, 8.31, 2.65], [11.89, 4.4, 5.74], [1.3, 9.68, 2.94], [13.3, 14.14, 13.66], [2.28, 2.39, 11.07], [8.21, 1.74, 6.04], [6.25, 14.28, 0.62], [11.58, 1.44, 7.59], [7.95, 4.11, 13.68], [2.87, 5.68, 10.44], [5.05, 10.41, 3.18], [3.49, 1.66, 14.37], [6.08, 11.55, 12.98], [13.29, 1.99, 11.01], [10.95, 4.95, 2.2], [8.14, 13.57, 8.27], [2.15, 13.28, 7.59], [2.46, 5.96, 6.79], [8.56, 9.26, 13.95], [12.93, 8.56, 2.66], [4.93, 7.86, 8.74], [11.04, 2.36, 14.13], [4.07, 14.15, 4.35]], "Sb": [[2.44, 4.81, 2.2], [13.39, 0.02, 8.95], [2.52, 7.55, 8.77], [0.35, 3.58, 10.11], [0.23, 8.26, 12.88], [2.41, 0.2, 2.48], [0.71, 10.77, 9.42], [8.8, 1.81, 13.2], [9.46, 3.63, 3.66], [3.96, 3.48, 7.98], [6.34, 3.35, 0.73], [12.98, 2.13, 5.66], [2.84, 11.53, 3.74], [13.19, 10.54, 4.27], [9.85, 14.53, 5.87], [3.52, 14.26, 9.53], [6.9, 1.03, 4.03], [5.39, 8.87, 5.1], [14.61, 5.47, 6.76], [1.33, 1.41, 13.14], [1.62, 7.93, 4.79], [7.33, 12.99, 10.71], [2.45, 0.47, 6.0], [10.51, 8.72, 12.45], [11.23, 11.37, 8.55], [11.71, 9.95, 1.05], [6.36, 12.69, 6.87], [5.25, 6.22, 10.6], [11.66, 0.26, 0.66], [10.94, 7.6, 4.41], [6.97, 9.14, 12.06], [7.48, 12.1, 0.28], [11.55, 3.76, 11.54], [4.51, 14.15, 13.56], [12.6, 12.16, 12.36], [10.28, 4.19, 7.62], [9.3, 6.38, 1.04], [3.17, 8.64, 0.98]], "Se": [[11.9, 5.27, 9.34], [7.95, 13.32, 4.29], [8.65, 10.46, 10.36], [11.26, 1.09, 3.96], [12.06, 12.13, 2.48], [11.25, 13.55, 10.12], [9.53, 2.39, 10.74], [8.61, 1.68, 2.06], [10.85, 10.04, 5.35], [0.67, 2.56, 7.78], [3.79, 6.93, 2.88], [3.79, 3.11, 3.7], [4.85, 0.94, 7.72], [2.71, 12.59, 1.26]], "Te": [[13.4, 12.38, 7.07], [6.47, 4.18, 9.07], [4.33, 4.95, 14.02], [5.59, 7.35, 14.43], [7.09, 5.19, 2.77], [14.09, 1.82, 1.68], [11.87, 6.93, 14.13], [9.71, 13.16, 13.53], [14.25, 10.58, 14.36], [5.89, 0.87, 11.45], [14.0, 8.3, 6.55], [0.05, 3.62, 14.32], [0.34, 13.98, 4.25], [5.34, 4.06, 5.57], [2.38, 9.59, 11.55], [12.88, 9.53, 10.07], [7.6, 10.2, 6.3], [3.19, 9.91, 6.53], [5.05, 11.78, 9.46], [0.43, 13.01, 11.08], [8.85, 6.81, 11.15], [0.04, 5.34, 3.89], [8.83, 6.35, 6.28], [8.52, 8.32, 8.63]]}}, "density": {"method": "The volume that VASP's r²SCAN+rVV10 gave after the learned potential's quench.", "known_error": "It was about 4% under the measured density in 32 chalcogenide glasses and films.", "g_per_cm3": 5.05}, "thermal_conductivity": {"method": "Calculated by the harmonic theory of Allen and Feldman, in r²SCAN+rVV10 without spin, by our plane-wave PAW DFT code. That relaxed the cell's atoms again at its volume, to 0.003 eV/Å, and found its force constants by perturbation theory, at 300 eV and Γ. They were interpolated to 4×4×4 wavevectors, with the long-ranged forces of the Born charges. A mode's diffusivity sums its couplings to the others by the heat flux, and we gave that sum's delta function a Gaussian's standard deviation of 0.35 meV, which is four spacings of the lower half of the modes. The modes have Bose–Einstein statistics, and the structure is frozen at every temperature. Anharmonicity, the long free paths of sound waves, any electrons' heat and a film's interfaces are left out.", "known_error": "It usually reads low, and it failed its check on changes. For about 35 chalcogenide glasses and films at room temperature, it gave a median of about 0.75 of the measured value, and 0.6 to 1.15 for eight in ten. Most bulk selenides read about 0.7, as did Ge₂Sb₂Te₅, the best-measured film, while one laboratory's films and two Te-rich glasses mostly read high. It followed the changes among bulk Ge–Ga–Se glasses, but among like tellurides it did worse than assuming none. Other temperatures are unchecked, and many such glasses soften or crystallise below 600 K.", "cautions": ["Some of these results are doubtful; see the notes after them."], "at_300_k_w_per_m_k": 0.168, "along_x_y_and_z_at_300_k_w_per_m_k": [0.153, 0.17, 0.181], "by_temperature_w_per_m_k": {"100 K": 0.151, "150 K": 0.161, "200 K": 0.165, "250 K": 0.167, "300 K": 0.168, "400 K": 0.169, "500 K": 0.17, "600 K": 0.17}, "notes_on_the_results": {"cautions": ["In this cell, some interpolated modes away from Γ are imaginary, and are left out."]}}, "run_times": ["r²SCAN+rVV10 relaxation, perturbation theory with a field and Allen–Feldman sums in our DFT code (100 atoms): 976 s on 16 vCPUs (AMD EPYC)."]}